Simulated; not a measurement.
{"formula": "Ga2Sn2S5", "space_group": "Pna2_1", "property": "electric field gradients and quadrupole couplings", "method": {"name": "r²SCAN", "program": "dft", "known_error": "In our tests on 74 crystals, 83 quadrupole couplings of various elements lay typically 10% from the measured ones, and within 25% four times in five, though small ones can be far off."}, "notes": ["The gradients are for atoms at rest. Vzz is the tensor's principal value of largest size. A coupling is the size of eQVzz/h, for the isotope's tabulated quadrupole moment Q (Stone, IAEA, INDC(NDS)-0833, 2021). A site's number counts its element's sites in the structure's order.", "Spin–orbit coupling is left out, which can move the gradients at and beside Sn. In our tests it moved some heavy elements' by next to nothing, and Bi's in Bi₂Se₃ by over half.", "The remaining notes are on the crystal's structure and ground state.", "The gap in r²SCAN is typically 20 to 30% too narrow, by our tests."], "caution": "Some of these results are doubtful; see the notes after them.", "structure": {"cell": {"a": 12.554, "b": 6.328, "c": 10.973}, "sites": [["Ga", "4a", 0.1815, 0.1546, 0], ["Ga", "4a", 0.2307, 0.6471, 0.1663], ["Sn", "4a", 0.0215, 0.4469, 0.5256], ["Sn", "4a", 0.0377, 0.0496, 0.297], ["S", "4a", 0.0059, 0.1438, 0.0588], ["S", "4a", 0.0597, 0.6469, 0.2416], ["S", "4a", 0.1736, 0.9802, 0.8157], ["S", "4a", 0.2131, 0.4904, 0.6424], ["S", "4a", 0.228, 0.4956, 0.9799]], "relaxed_in": "r²SCAN", "starting_structure": "a measured one from the Crystallography Open Database"}, "values": {"sites": {"Ga1": {"Vzz_1e21_V_per_m2": -2.37, "asymmetry": 0.78, "Vzz_axis": "towards a neighbouring S", "isotope": "69Ga", "quadrupole_coupling_size_MHz": 9.79, "highest_NQR_line_MHz": 5.37}, "Ga2": {"Vzz_1e21_V_per_m2": -2.46, "asymmetry": 0.42, "Vzz_axis": "towards a neighbouring S", "isotope": "69Ga", "quadrupole_coupling_size_MHz": 10.2, "highest_NQR_line_MHz": 5.23}, "Sn1": {"Vzz_1e21_V_per_m2": -12.9, "asymmetry": 0.31}, "Sn2": {"Vzz_1e21_V_per_m2": -12.2, "asymmetry": 0.13}, "S1": {"Vzz_1e21_V_per_m2": -4.61, "asymmetry": 0.41, "isotope": "33S", "quadrupole_coupling_size_MHz": 7.74, "highest_NQR_line_MHz": 3.98}, "S2": {"Vzz_1e21_V_per_m2": -5.23, "asymmetry": 0.21, "isotope": "33S", "quadrupole_coupling_size_MHz": 8.78, "highest_NQR_line_MHz": 4.42}, "S3": {"Vzz_1e21_V_per_m2": -10.2, "asymmetry": 0.42, "isotope": "33S", "quadrupole_coupling_size_MHz": 17.1, "highest_NQR_line_MHz": 8.8}, "S4": {"Vzz_1e21_V_per_m2": -7.7, "asymmetry": 0.69, "isotope": "33S", "quadrupole_coupling_size_MHz": 12.9, "highest_NQR_line_MHz": 6.96}, "S5": {"Vzz_1e21_V_per_m2": 9.1, "asymmetry": 0.95, "isotope": "33S", "quadrupole_coupling_size_MHz": 15.3, "highest_NQR_line_MHz": 8.7}}}, "ground_state": {"method": "r²SCAN", "program": "dft", "energy_above_hull_meV_per_atom": 0, "magnetic_order": "none"}, "notes_on_the_results": {"notes": ["By Löwdin's projections, Ga1's p orbital along the axis of Vzz holds 0.57 electrons, and the two across it 0.56 each on average; Ga2's p orbital along the axis of Vzz holds 0.57 electrons, and the two across it 0.56 each on average. These counts move charge from anions to cations, so they compare only between sites with like neighbours, and to about 0.03 electron. In our tests an imbalance of under 0.2 electron followed the gradient poorly.", "Where the asymmetry is near 1, Vzz's sign and axis say little."]}, "run_times": {"this_property": ["r²SCAN single point with electric field gradients (36 atoms, 54 k-points): 35 s on 16 vCPUs (AMD EPYC).", "r²SCAN single point (36 atoms, 54 k-points): 46 s on 16 vCPUs (AMD EPYC).", "Together these used 22 vCPU-minutes."]}}